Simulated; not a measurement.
{"formula": "LaCuSnS3", "space_group": "Pnma", "property": "electric field gradients and quadrupole couplings", "method": {"name": "r²SCAN", "program": "dft", "known_error": "In our tests on 74 crystals, 83 quadrupole couplings of various elements lay typically 10% from the measured ones, and within 25% four times in five, though small ones can be far off."}, "notes": ["The gradients are for atoms at rest. Vzz is the tensor's principal value of largest size. A coupling is the size of eQVzz/h, for the isotope's tabulated quadrupole moment Q (Stone, IAEA, INDC(NDS)-0833, 2021). A site's number counts its element's sites in the structure's order.", "Spin–orbit coupling is left out, which can move the gradients at and beside Sn. In our tests it moved some heavy elements' by next to nothing, and Bi's in Bi₂Se₃ by over half.", "The remaining notes are on the crystal's structure and ground state.", "r²SCAN puts Cu's and Ag's filled d levels too high, so such a compound's gap is typically 0.6 to 1.1 eV too narrow, and can close."], "caution": "Some of these results are doubtful; see the notes after them.", "values": {"sites": {"La": {"Vzz_1e21_V_per_m2": -6.29, "asymmetry": 0.92, "isotope": "139La", "quadrupole_coupling_size_MHz": 31.3, "highest_NQR_line_MHz": 6.11}, "Cu": {"Vzz_1e21_V_per_m2": -2.02, "asymmetry": 0.06, "Vzz_axis": "at 23° to its shortest bond (to S)", "isotope": "63Cu", "quadrupole_coupling_size_MHz": 10.8, "highest_NQR_line_MHz": 5.38}, "Sn": {"Vzz_1e21_V_per_m2": -6.82, "asymmetry": 0.98}, "S1": {"Vzz_1e21_V_per_m2": -2.98, "asymmetry": 0.65, "isotope": "33S", "quadrupole_coupling_size_MHz": 4.99, "highest_NQR_line_MHz": 2.67}, "S2": {"Vzz_1e21_V_per_m2": 3.42, "asymmetry": 0.87, "isotope": "33S", "quadrupole_coupling_size_MHz": 5.74, "highest_NQR_line_MHz": 3.21}, "S3": {"Vzz_1e21_V_per_m2": 3.39, "asymmetry": 0.4, "isotope": "33S", "quadrupole_coupling_size_MHz": 5.69, "highest_NQR_line_MHz": 2.92}}}, "structure": {"cell": {"a": 8.079, "b": 4.129, "c": 15.997}, "sites": [["La", "4c", 0.2385, 0.25, 0.0411], ["Cu", "4c", 0.1267, 0.25, 0.3703], ["Sn", "4c", 0.0984, 0.25, 0.7643], ["S", "4c", 0.0118, 0.25, 0.6004], ["S", "4c", 0.194, 0.25, 0.2253], ["S", "4c", 0.3764, 0.25, 0.4373]], "relaxed_in": "r²SCAN", "starting_structure": "a calculated one from the Open Quantum Materials Database"}, "ground_state": {"method": "r²SCAN", "program": "dft", "energy_above_hull_meV_per_atom": 48, "magnetic_order": "none"}, "notes_on_the_results": {"notes": ["Among the atoms of Cu, Vzz lies along 2 different directions.", "By Löwdin's projections, Cu's d orbitals hold 9.79 electrons, and dxy + dx²−y² − (dxz + dyz)/2 − dz² is −0.01, with z along the axis of Vzz. These counts move charge from anions to cations, so they compare only between sites with like neighbours, and to about 0.03 electron. A positive imbalance makes Vzz more positive, but uneven p orbitals, which aren't counted, often outweigh it.", "Where the asymmetry is near 1, Vzz's sign and axis say little."]}, "run_times": {"this_property": ["r²SCAN single point with electric field gradients (24 atoms, 80 k-points): 16 s on 16 vCPUs (AMD EPYC).", "r²SCAN single point (24 atoms, 80 k-points): 24 s on 16 vCPUs (AMD EPYC).", "Together these used 11 vCPU-minutes."]}}